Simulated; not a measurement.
{"formula": "NaMgMnCl6", "space_group": "C2/c", "property": "magnetic ground state among collinear orders", "method": {"name": "r²SCAN+U (U = 1.7 eV on Mn)", "program": "dft", "known_error": "On oxides and halides with a U in our tests, it told rightly whether a magnet has a net moment or is an antiferromagnet in 158 of 184, missed measured ordered moments by 0.3 μB on average, and gave an order to 10 of 11 that really have none. Its competing phases and elements may have used any of our builds. Put on one zero, their energies agreed within 0.13 meV per atom in nine of ten, but about one magnetic run in fifty ended in another state."}, "notes": ["The moments are spins alone, and a site's is that within a sphere whose radius is about 0.4 of its atom's shortest bond.", "A label such as Cl2 counts that element's sites, in the structure's order.", "In our tests on five chlorides and bromides, the gap in r²SCAN with a U was up to 1.5 eV too narrow."], "caution": "Some of these results are doubtful; see the notes after them.", "values": {"magnetic_order": "ferromagnetic", "kind_of_order_is_decided_in_this_method": false, "net_moment_μB_per_formula_unit": 4.0, "magnetisation_T": 0.22, "site_moments_μB": {"Mn": 3.81, "Cl2": -0.04, "Cl3": 0.04, "Cl1": -0.05}, "list_of_orders": [{"order": "parallel spins", "energy_meV_per_magnetic_atom": 0}, {"order": "spins opposed in none of the Mn–Mn pairs at 6.24 Å and half at 7.02 Å", "energy_meV_per_magnetic_atom": 0.2}, {"order": "spins opposed in none of the Mn–Mn pairs at 6.24 Å and all at 7.02 Å", "energy_meV_per_magnetic_atom": 0.3}, {"order": "spins opposed in half of the Mn–Mn pairs at 6.24 Å and half at 7.02 Å", "energy_meV_per_magnetic_atom": 0.3}, {"order": "spins opposed in all of the Mn–Mn pairs at 6.24 Å and none at 7.02 Å", "energy_meV_per_magnetic_atom": 1.6}]}, "structure": {"cell": {"a": 6.505, "b": 10.646, "c": 12.288, "beta": 92.03}, "sites": [["Na", "4a", 0, 0, 0], ["Mg", "4e", 0, 0.3166, 0.25], ["Mn", "4e", 0, 0.6593, 0.25], ["Cl", "8f", 0.1317, 0.4997, 0.8625], ["Cl", "8f", 0.1697, 0.1899, 0.8575], ["Cl", "8f", 0.1809, 0.1704, 0.3686]], "relaxed_in": "r²SCAN+U (U = 1.7 eV on Mn)", "starting_structure": "a calculated one from the Alexandria database"}, "ground_state": {"method": "r²SCAN+U", "program": "dft", "energy_above_hull_meV_per_atom": 6}, "notes_on_the_results": {"notes": ["By their coarse meshes of k-points, the list's energies can be several meV off.", "The crystal's relaxation began in space group P-31c with 18 atoms in the primitive cell, and didn't keep that symmetry.", "The magnetic order is undecided, since the lowest states are too close to rank with confidence. One of them has opposed spins and no net moment, and the values are for another.", "This is the lowest state found from ten collinear starts. The list's distances and energies, per Mn, are from rougher runs with fewer k-points, on the structure relaxed from parallel spins. In the rougher runs, an opposed order at +0.3 meV per Mn has a gap in r²SCAN+U that is 0.09 eV wider than parallel spins'. The list leaves out further states, from +0.4 up.", "The electrons with a U may settle in several states, and this is the lowest that a search found in this cell."]}}